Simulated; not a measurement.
{"formula": "Na4Co3PaO8", "space_group": "C2/m", "property": "refractive index and optical absorption", "method": {"name": "r²SCAN+U by independent particles, moved to HSE06's gap, without excitons, local fields, phonons or spin–orbit coupling", "program": "dft", "known_error": "We have no test on magnets, and in our tests on 54 other crystals with direct gaps over 1.2 eV, it missed the refractive index measured below the gap by 3% on average."}, "notes": ["In a magnet one shift for all transitions is crude, and those within an ion's own shell, which colour many such crystals, are missing. If p, d or f levels of Pa form a band edge, spin–orbit coupling mixes them, which can brighten a weak or forbidden transition, though not one that parity forbids, and can shrink the spread between polarisations. r²SCAN+U misplaces the f levels of Pa, so the transitions from or to them are unreliable.", "The onsets share the error of HSE06's gap. In our tests on 44 magnetic insulators of 3d metals, HSE06 missed the measured gap, mostly an edge of absorption, by 0.7 eV on average, and was usually too wide.", "Coordinates of k are in the reciprocal axes of the conventional cell.", "The remaining notes are on the crystal's structure and ground state.", "Few compounds of Pa have been made, so a missing competing phase is likelier than usual.", "In our tests on oxides, the gap in r²SCAN with a U missed measured ones by 0.5 eV on average, and was about as often too wide as too narrow.", "r²SCAN+U can choose the wrong magnetic order, or give one to a crystal that really has none.", "With a U, an order of the d orbitals can distort a crystal far more than it really does."], "caution": "The crystal's structure or ground state is in some doubt; see the notes after the results.", "values": {"refractive_index_at_long_wavelengths": 2.0, "electronic_permittivity": 4.01, "refractive_index_at_589_nm": 2.15, "refractive_index_at_589_nm_by_polarisation": {"at 18° from c": 1.9, "along b": 2.06, "at 16° from a": 2.45}, "birefringence_at_long_wavelengths": 0.302, "birefringence_at_589_nm": 0.548, "abbe_number": null, "onset_of_direct_absorption_at_1_per_μm_eV": 2.31, "onset_above_band_gap_eV": 0.05, "onset_of_direct_absorption_at_10_per_μm_eV": 2.95, "direct_absorption_at_589_nm_per_μm": 0, "efficiency_of_an_ideal_solar_cell_0.5_μm_thick_by_direct_absorption_percent": 15.6}, "structure": {"cell": {"a": 10.809, "b": 6.322, "c": 6.545, "beta": 123.57}, "sites": [["Na", "2a", 0, 0, 0], ["Na", "2b", 0, 0.5, 0], ["Na", "4e", 0.25, 0.25, 0], ["Co", "2c", 0, 0, 0.5], ["Co", "4f", 0.25, 0.25, 0.5], ["Pa", "2d", 0, 0.5, 0.5], ["O", "4i", 0.2105, 0, 0.6786], ["O", "4i", 0.259, 0, 0.2844], ["O", "8j", 0.0081, 0.2513, 0.2771]], "relaxed_in": "r²SCAN+U (U = 2.3 eV on Co)", "starting_structure": "a calculated one from the Alexandria database"}, "ground_state": {"method": "r²SCAN+U", "program": "dft", "energy_above_hull_meV_per_atom": 54, "magnetic_order": "ferrimagnetic", "kind_of_order_is_decided_in_this_method": false}, "notes_on_the_results": {"notes": ["Every transition is moved up by 1.15 eV, which makes the least direct gap 2.31 eV, as in HSE06. The band gap in HSE06 is 2.26 eV, and without phonons nothing is absorbed between the two. The calculated cell is nearly 4 copies of a smaller one, whose bands it folds together, so the least direct gap here may be an indirect gap of that smaller cell.", "The transition across r²SCAN+U's least direct gap, at the zone-boundary point k = (1, 0, −0.5) in this cell's folded zone, is weak: its Kane energy 2|p|²/m is 0.22 eV, as a mean over polarisations. No transition at that point up to 3.0 eV higher has a mean Kane energy of 1 eV.", "Some polarisation reaches 1 per μm at 2.31 eV, and at 2.87 eV all of them do, a spread of 0.56 eV. The first polarisation lies at 14° from a and the last at 10° from c, 80° apart.", "Up to 9 eV, the mean ε₂, smoothed by 0.1 eV, has peaks of 1.7 at 3.1 eV, 0.77 at 4.0 eV, 4.0 at 7.7 eV and 3.7 at 8.5 eV.", "The mean index rises by 0.1049 from 656 to 486 nm, for an Abbe number of 11.0, which doesn't count, since the crystal absorbs at or near those wavelengths.", "Sunlight (AM1.5G) offers 9.6 mA/cm² above the band gap of 2.26 eV, of which a film 500 nm thick on a mirror, with no reflection at its front, absorbs 8.6 by direct transitions. With only the radiative loss of a perfect absorber with that gap, a film's efficiency would be 15.6%.", "The remaining notes are on the crystal's structure and ground state.", "The crystal's relaxation began in space group R-3m with 16 atoms in the primitive cell, and didn't keep that symmetry.", "Against the structure on which the magnetic orders were first compared, the lowest one's relaxation strains the crystal by up to 1.0% and shifts atoms by up to 0.17 Å."]}, "run_times": {"this_property": ["HSE06 single point with band energies (16 atoms, 48 k-points, bands at 4 k-points, spin-polarised): 17 min on 16 vCPUs (Intel Xeon).", "r²SCAN+U single point with independent-particle optics, 2 runs (16 atoms, 1,296 k-points, spin-polarised): 8.2 min (1 k-point for the optics, 48 empty bands) and 60 min (71 empty bands, k·p interpolation between the k-points) on 16 vCPUs (Intel Xeon).", "Together these used 23 vCPU-hours."]}}